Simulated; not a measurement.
{"formula": "CoSe2", "space_group": "Pnnm", "property": "dilute substitutional solute", "of": {"solute": "N", "on_the_site_of": "Se"}, "method": {"name": "r²SCAN supercell, relaxed in a fixed cell and corrected for its strain", "program": "dft", "known_error": "In pure non-magnetic metals, plain r²SCAN missed 22 measured heats of solution by 0.13 eV on average and up to 0.5, 32 changes of volume by 0.6 Å³ and up to 3.8, with transition metals' the worst, and 18 bindings with a vacancy by 0.07 eV and up to 0.2, and all three heats at saturation were 0.3 to 0.7 eV too high; no compound was checked; no magnet was checked in this functional."}, "notes": ["One atom of N took the place of one of Se in a ferromagnetic supercell of 48 atoms that repeats every 9.7 Å, and the atoms were relaxed in the fixed cell.", "The remaining notes are on the crystal's structure and ground state.", "Without a U, r²SCAN can turn an insulating sulfide or selenide with moments into a metal, as r²SCAN did GaV₄S₈ in our tests, though most such metals had no gap in HSE06 either.", "r²SCAN can give a metal moments that are too large, or that the real one lacks, and can choose the wrong order."], "structure": {"cell": {"a": 4.859, "b": 5.875, "c": 3.659}, "sites": [["Co", "2a", 0, 0, 0], ["Se", "4g", 0.2055, 0.3749, 0]], "relaxed_in": "r²SCAN", "starting_structure": "a calculated one from the Materials Project"}, "values": {"replaces": "Se", "heat_of_solution_from_its_element_eV": 2.66, "chemical_potential_of_the_replaced_atom_for_that_heat_from_its_element_eV": -0.32, "heat_of_solution_at_saturation_eV": 2.66, "change_of_volume_Å3_per_solute_atom": -14.7, "solute_moment_μB": -0.3}, "ground_state": {"method": "r²SCAN", "program": "dft", "energy_above_hull_meV_per_atom": 0, "magnetic_order": "ferromagnetic"}, "notes_on_the_results": {"notes": ["Its heat of solution on Se is 2.66 eV, counted from N₂ molecules. That is for the growth of the host that favours the solute most, with a chemical potential, counted from the element at 0 K, of −0.32 eV for Se, in equilibrium with solid Co₃Se₄ from the Materials Project. None of the compounds of N that were calculated would form first in that growth, so the heat at saturation is the same. The higher the heat at saturation, the less dissolves there. The other elements' sites weren't calculated, and may be cheaper.", "Relaxing moves the nearest atoms: 3 Co by 0.17 Å inwards on average; 1 Se by 0.40 Å inwards. The N ends 0.19 Å off the site, and as nearest neighbours has 1 Se at 1.88 Å and 3 Co at 2.26 to 2.34 Å. By the cell's stress and the host's bulk modulus, each atom of N would shrink the crystal by 14.7 Å³, or 84% of a mean atom's volume. For the fixed cell's strain, 0.05 eV has been taken off its energy there. For a large misfit, larger cells changed the heats by up to 0.2 eV in our three tests, and may change them by more. The N has a moment of 0.29 μB, against the host's. It changes the crystal's net moment by −1.00 μB.", "No site between the atoms was calculated. The cell was relaxed again after the N had been pushed 0.3 Å off its place, so that no symmetry could hold it. That gained no more than 0.02 eV. A lower form may still have been missed. Zero-point motion and the entropy of vibrations are left out."]}, "run_times": {"this_property": ["Choice of a supercell: 3 s on 16 vCPUs (AMD EPYC).", "r²SCAN single point, 4 runs (spin-polarised): from 16 s (6 atoms, 1,536 k-points) to 5.0 min (48 atoms, 192 k-points) on 16 vCPUs (AMD EPYC), summing to 5.8 min.", "r²SCAN relaxation in a fixed cell, 3 runs (48 atoms, 3×3×3 k-mesh, spin-polarised): from 1.9 min (4 steps) to 3.4 min (7 steps) on 16 vCPUs (AMD EPYC), summing to 8.3 min.", "Together these used 3.8 vCPU-hours.", "Its runs, timed or not, include those on the perfect crystal, but not any shared ones behind its elements' energies and its competing phases."]}}